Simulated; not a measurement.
{"formula": "Na2YbCdSb2", "space_group": "Pmc2_1", "property": "surface energy and work function", "of": {"face": "(0 1 1)", "terminations": ["Na, with Na at 0.37 Å and Sb at 1.08 Å beneath it as cut", "Yb, with Sb at 0.24 Å beneath it as cut"]}, "method": {"name": "r²SCAN+rVV10 on a slab", "program": "dft", "known_error": "In our r²SCAN tests, work functions were 0.2 eV too low on average and up to 0.7 (37 faces of 16 crystals), and five elements' mean surface energies within 21% of measurement; compounds' are untested."}, "notes": ["The surface stress is rough: in our test on one face of a metal, it went from 0.8 to 1.9 N/m with the mesh and the thickness.", "The cut breaks 12.7 Na–Sb (3.07 to 3.27 Å), 5.4 Na–Yb (3.65 to 3.82 Å), 3.6 Na–Na (3.46 Å), 3.6 Yb–Cd (3.44 Å), 3.6 Yb–Sb (3.23 Å), 1.8 Cd–Sb (2.99 Å) and 1.8 Na–Cd (3.73 Å) bonds per nm², for the two new faces together.", "The slab's two sides differ, so its energy and stress are their means, and any pair of numbers is in the order of the terminations.", "The slab is bare and stoichiometric. A learned potential (PET-OMat) chose its cut and starting positions, from which r²SCAN+rVV10 relaxed it, with its middle held. A reconstruction may have been missed, and no other thickness was tried.", "The values leave out spin–orbit coupling.", "The remaining notes are on the crystal's structure and ground state.", "r²SCAN binds trivalent Yb too weakly, by about 0.6 eV for each Yb atom beyond its usual error, and divalent YbCl₂ by 0.4, in our tests against measurement.", "r²SCAN puts ytterbium's filled 4f states too high, so the real gap may be much wider than r²SCAN's."], "caution": "Some of these results are doubtful; see the notes after them.", "values": {"mean_surface_energy_J_per_m2": 0.73, "work_function_eV": [2.36, 3.52], "mean_tensile_surface_stress_averaged_over_directions_N_per_m": 0.4, "outer_atoms_move_out_from_slab_middle_A": [{"Na": -0.86}, {"Yb": -0.22}]}, "structure": {"cell": {"a": 4.616, "b": 9.124, "c": 7.695}, "sites": [["Na", "2a", 0, 0.1696, 0], ["Na", "2b", 0.5, 0.0773, 0.316], ["Yb", "2a", 0, 0.4441, 0.3753], ["Cd", "2b", 0.5, 0.313, 0.7116], ["Sb", "2a", 0, 0.1573, 0.5961], ["Sb", "2b", 0.5, 0.3811, 0.0911]], "relaxed_in": "r²SCAN+rVV10", "starting_structure": "a calculated one from the Materials Project", "slab": {"atoms": 24, "thickness_A": 11.8, "surface_cell": {"a": 4.62, "b": 11.94, "gamma": 90.0}}}, "ground_state": {"method": "r²SCAN+rVV10", "program": "dft", "energy_above_hull_meV_per_atom": 0, "magnetic_order": "none"}, "notes_on_the_results": {"notes": ["Relaxing forms new Na–Na bonds of 3.01 Å in place of severed ones.", "It moves Na atoms by up to 3.2 Å, so the values are of a face that has rearranged, and may no longer end as it was cut.", "Another cut of this face gives 0.63 J/m², as the mean of its two sides.", "The remaining notes are on the crystal's structure and ground state.", "Spin–orbit coupling takes the ground state's density of states at the Fermi level from 0.00 to 3.11 per eV per atom."]}, "run_times": {"this_property": ["The learned potential PET-OMat, first guess at the structure, which DFT may not use (12 atoms): 11 s on 4 vCPUs (AMD EPYC).", "The learned potential PET-OMat, screening and relaxations of candidate slabs, 3 runs (at most 112 atoms): from 59 s (1 face) to 5.2 min (13 faces) on 16 vCPUs (AMD EPYC), summing to 7.5 min.", "r²SCAN+rVV10 relaxation in a fixed cell, 6 runs (cell with vacuum): from 50 s (24 atoms, 40 k-points, 5 steps) to 2.6 min (48 atoms, 16 k-points, 6 steps) on 16 vCPUs (AMD EPYC), summing to 9.3 min.", "r²SCAN+rVV10 single point, 10 runs: from 33 s (12 atoms, 648 k-points) to 2.4 min (48 atoms, 36 k-points, cell with vacuum) on 16 vCPUs (AMD EPYC), summing to 12 min.", "Together these used 7.5 vCPU-hours.", "These runs were for 6 cuts of its faces together."]}}